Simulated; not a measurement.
{"formula": "CuZnMo2O8", "space_group": "P1", "property": "electric field gradients and quadrupole couplings", "method": {"name": "r²SCAN+U (U = 3 eV on Cu and 2.7 eV on Mo)", "program": "dft", "known_error": "In our tests on 74 crystals, none a known magnet or with a U, 83 quadrupole couplings lay typically 10% from the measured ones, but small ones can be far off, and in four salts with nearly degenerate d orbitals Fe's Mössbauer splittings were mostly 1.6 to 3 times too large."}, "notes": ["The gradients are for atoms at rest. Vzz is the tensor's principal value of largest size. A coupling is the size of eQVzz/h, for the isotope's tabulated quadrupole moment Q (Stone, IAEA, INDC(NDS)-0833, 2021). A site's number counts its element's sites in the structure's order.", "The gradients are those of the magnetic state, whose order, uneven filling of the orbitals or slight distortion can give a site a gradient or an asymmetry that the structure's symmetry forbids. Where it makes a site's atoms differ, the largest is given. An NQR line leaves out the hyperfine field of that order, which would split it.", "The remaining notes are on the crystal's structure and ground state.", "In our tests on ten oxides and oxychlorides of divalent Cu, the gap in r²SCAN with a U missed measured ones by 0.4 eV on average, and was from 1.0 too narrow to 0.4 too wide.", "r²SCAN+U can choose the wrong magnetic order, or give one to a crystal that really has none."], "caution": "Some of these results are doubtful; see the notes after them.", "structure": {"cell": {"a": 6.9, "b": 8.353, "c": 9.784, "alpha": 99.27, "beta": 106.43, "gamma": 101.37}, "sites": [["Cu", "1a", 0, 0, 0], ["Cu", "1a", 0.2198, 0.6161, 0.5948], ["Cu", "1a", 0.7128, 1.0039, 0.4168], ["Zn", "1a", 0.4318, 0.2014, 0.2196], ["Zn", "1a", 0.4988, 0.4172, 0.7912], ["Zn", "1a", 0.9325, 0.6164, 0.0166], ["Mo", "1a", 0.1663, 0.9208, 0.349], ["Mo", "1a", 0.4424, 0.0069, 0.8804], ["Mo", "1a", 0.4901, 0.6115, 0.1336], ["Mo", "1a", 0.7699, 0.702, 0.6702], ["Mo", "1a", 0.9556, 0.3099, 0.7441], ["Mo", "1a", 0.9752, 0.313, 0.2617], ["O", "1a", 0.021, 0.0329, 0.4302], ["O", "1a", 0.0022, 0.1662, 0.8492], ["O", "1a", 0.0157, 0.8308, 0.1617], ["O", "1a", 0.1094, 0.1759, 0.1798], ["O", "1a", 0.1357, 0.4189, 0.4388], ["O", "1a", 0.2024, 0.4241, 0.7451], ["O", "1a", 0.2165, 0.7622, 0.4358], ["O", "1a", 0.2354, 0.6171, 0.045], ["O", "1a", 0.3197, 0.0382, 0.02], ["O", "1a", 0.3087, 0.8177, 0.7493], ["O", "1a", 0.418, 0.0506, 0.3591], ["O", "1a", 0.4537, 0.1788, 0.7963], ["O", "1a", 0.4785, 0.4401, 0.2184], ["O", "1a", 0.516, 0.5726, 0.6532], ["O", "1a", 0.6233, 0.8011, 0.2647], ["O", "1a", 0.6092, 0.5787, 0.9926], ["O", "1a", 0.6976, 0.0011, 0.9685], ["O", "1a", 0.7228, 0.8616, 0.5848], ["O", "1a", 0.7305, 0.199, 0.2611], ["O", "1a", 0.7954, 0.2032, 0.5668], ["O", "1a", 0.8176, 0.4463, 0.8226], ["O", "1a", 0.9187, 0.7908, 0.8616], ["O", "1a", 0.9279, 0.4585, 0.1569], ["O", "1a", 0.9116, 0.5906, 0.5853]], "relaxed_in": "r²SCAN+U (U = 3 eV on Cu and 2.7 eV on Mo)", "starting_structure": "a calculated one from the Materials Project"}, "values": {"sites": {"Cu1": {"Vzz_1e21_V_per_m2": 21.6, "asymmetry": 0.8, "Vzz_axis": "towards a neighbouring O", "isotope": "63Cu", "quadrupole_coupling_size_MHz": 115, "highest_NQR_line_MHz": 63.2}, "Cu2": {"Vzz_1e21_V_per_m2": 23.7, "asymmetry": 0.62, "Vzz_axis": "towards a neighbouring O", "isotope": "63Cu", "quadrupole_coupling_size_MHz": 126, "highest_NQR_line_MHz": 67.0}, "Cu3": {"Vzz_1e21_V_per_m2": 20.6, "asymmetry": 0.86, "Vzz_axis": "towards a neighbouring O", "isotope": "63Cu", "quadrupole_coupling_size_MHz": 110, "highest_NQR_line_MHz": 61.3}, "Zn1": {"Vzz_1e21_V_per_m2": 4.48, "asymmetry": 0.28, "isotope": "67Zn", "quadrupole_coupling_size_MHz": 13.2, "highest_NQR_line_MHz": 3.9}, "Zn2": {"Vzz_1e21_V_per_m2": 5.01, "asymmetry": 0.12, "isotope": "67Zn", "quadrupole_coupling_size_MHz": 14.8, "highest_NQR_line_MHz": 4.42}, "Zn3": {"Vzz_1e21_V_per_m2": -3.83, "asymmetry": 0.67, "isotope": "67Zn", "quadrupole_coupling_size_MHz": 11.3, "highest_NQR_line_MHz": 3.16}, "Mo1": {"Vzz_1e21_V_per_m2": -5.18, "asymmetry": 0.48, "isotope": "95Mo", "quadrupole_coupling_size_MHz": 2.76, "highest_NQR_line_MHz": 0.794}, "Mo2": {"Vzz_1e21_V_per_m2": 2.52, "asymmetry": 0.99, "isotope": "95Mo", "quadrupole_coupling_size_MHz": 1.34, "highest_NQR_line_MHz": 0.355}, "Mo3": {"Vzz_1e21_V_per_m2": 3.14, "asymmetry": 0.8, "isotope": "95Mo", "quadrupole_coupling_size_MHz": 1.67, "highest_NQR_line_MHz": 0.456}, "Mo4": {"Vzz_1e21_V_per_m2": -5.15, "asymmetry": 0.89, "isotope": "95Mo", "quadrupole_coupling_size_MHz": 2.74, "highest_NQR_line_MHz": 0.737}, "Mo5": {"Vzz_1e21_V_per_m2": 3.39, "asymmetry": 0.71, "isotope": "95Mo", "quadrupole_coupling_size_MHz": 1.8, "highest_NQR_line_MHz": 0.5}, "Mo6": {"Vzz_1e21_V_per_m2": 3.39, "asymmetry": 0.36, "isotope": "95Mo", "quadrupole_coupling_size_MHz": 1.8, "highest_NQR_line_MHz": 0.528}, "O1": {"Vzz_1e21_V_per_m2": 3.72, "asymmetry": 0.5, "isotope": "17O", "quadrupole_coupling_size_MHz": 2.3, "highest_NQR_line_MHz": 0.66}, "O2": {"Vzz_1e21_V_per_m2": 2.03, "asymmetry": 0.36, "isotope": "17O", "quadrupole_coupling_size_MHz": 1.26, "highest_NQR_line_MHz": 0.368}, "O3": {"Vzz_1e21_V_per_m2": 3.65, "asymmetry": 0.57, "isotope": "17O", "quadrupole_coupling_size_MHz": 2.26, "highest_NQR_line_MHz": 0.642}, "O4": {"Vzz_1e21_V_per_m2": -4.56, "asymmetry": 0.78, "isotope": "17O", "quadrupole_coupling_size_MHz": 2.83, "highest_NQR_line_MHz": 0.775}, "O5": {"Vzz_1e21_V_per_m2": 4.51, "asymmetry": 0.66, "isotope": "17O", "quadrupole_coupling_size_MHz": 2.79, "highest_NQR_line_MHz": 0.782}, "O6": {"Vzz_1e21_V_per_m2": 3.83, "asymmetry": 0.56, "isotope": "17O", "quadrupole_coupling_size_MHz": 2.37, "highest_NQR_line_MHz": 0.673}, "O7": {"Vzz_1e21_V_per_m2": 2.31, "asymmetry": 0.65, "isotope": "17O", "quadrupole_coupling_size_MHz": 1.43, "highest_NQR_line_MHz": 0.402}, "O8": {"Vzz_1e21_V_per_m2": 3.42, "asymmetry": 0.34, "isotope": "17O", "quadrupole_coupling_size_MHz": 2.12, "highest_NQR_line_MHz": 0.621}, "O9": {"Vzz_1e21_V_per_m2": -4.09, "asymmetry": 0.8, "isotope": "17O", "quadrupole_coupling_size_MHz": 2.53, "highest_NQR_line_MHz": 0.693}, "O10": {"Vzz_1e21_V_per_m2": 5.09, "asymmetry": 0.28, "isotope": "17O", "quadrupole_coupling_size_MHz": 3.15, "highest_NQR_line_MHz": 0.931}, "O11": {"Vzz_1e21_V_per_m2": -4.13, "asymmetry": 0.55, "isotope": "17O", "quadrupole_coupling_size_MHz": 2.56, "highest_NQR_line_MHz": 0.729}, "O12": {"Vzz_1e21_V_per_m2": 4.51, "asymmetry": 0.27, "isotope": "17O", "quadrupole_coupling_size_MHz": 2.79, "highest_NQR_line_MHz": 0.826}, "O13": {"Vzz_1e21_V_per_m2": 4.53, "asymmetry": 0.26, "isotope": "17O", "quadrupole_coupling_size_MHz": 2.8, "highest_NQR_line_MHz": 0.83}, "O14": {"Vzz_1e21_V_per_m2": -3.74, "asymmetry": 0.77, "isotope": "17O", "quadrupole_coupling_size_MHz": 2.31, "highest_NQR_line_MHz": 0.635}, "O15": {"Vzz_1e21_V_per_m2": 5.19, "asymmetry": 0.23, "isotope": "17O", "quadrupole_coupling_size_MHz": 3.22, "highest_NQR_line_MHz": 0.954}, "O16": {"Vzz_1e21_V_per_m2": -3.75, "asymmetry": 0.98, "isotope": "17O", "quadrupole_coupling_size_MHz": 2.32, "highest_NQR_line_MHz": 0.616}, "O17": {"Vzz_1e21_V_per_m2": 3.79, "asymmetry": 0.35, "isotope": "17O", "quadrupole_coupling_size_MHz": 2.34, "highest_NQR_line_MHz": 0.687}, "O18": {"Vzz_1e21_V_per_m2": -2.09, "asymmetry": 0.7, "isotope": "17O", "quadrupole_coupling_size_MHz": 1.29, "highest_NQR_line_MHz": 0.359}, "O19": {"Vzz_1e21_V_per_m2": 3.75, "asymmetry": 0.65, "isotope": "17O", "quadrupole_coupling_size_MHz": 2.32, "highest_NQR_line_MHz": 0.651}, "O20": {"Vzz_1e21_V_per_m2": 4.63, "asymmetry": 0.56, "isotope": "17O", "quadrupole_coupling_size_MHz": 2.86, "highest_NQR_line_MHz": 0.814}, "O21": {"Vzz_1e21_V_per_m2": -3.97, "asymmetry": 0.81, "isotope": "17O", "quadrupole_coupling_size_MHz": 2.46, "highest_NQR_line_MHz": 0.67}, "O22": {"Vzz_1e21_V_per_m2": 4.48, "asymmetry": 0.72, "isotope": "17O", "quadrupole_coupling_size_MHz": 2.77, "highest_NQR_line_MHz": 0.768}, "O23": {"Vzz_1e21_V_per_m2": 2.99, "asymmetry": 0.34, "isotope": "17O", "quadrupole_coupling_size_MHz": 1.85, "highest_NQR_line_MHz": 0.543}, "O24": {"Vzz_1e21_V_per_m2": 3.68, "asymmetry": 0.54, "isotope": "17O", "quadrupole_coupling_size_MHz": 2.28, "highest_NQR_line_MHz": 0.65}}}, "ground_state": {"method": "r²SCAN+U", "program": "dft", "energy_above_hull_meV_per_atom": 17, "magnetic_order": "ferromagnetic", "kind_of_order_is_decided_in_this_method": false}, "notes_on_the_results": {"notes": ["By Löwdin's projections, Cu1's d orbitals hold 9.19 electrons, and dxy + dx²−y² − (dxz + dyz)/2 − dz² is +0.66, with z along the axis of Vzz; Cu2's d orbitals hold 9.17 electrons, and dxy + dx²−y² − (dxz + dyz)/2 − dz² is +0.70, with z along the axis of Vzz; Cu3's d orbitals hold 9.18 electrons, and dxy + dx²−y² − (dxz + dyz)/2 − dz² is +0.66, with z along the axis of Vzz. These counts move charge from anions to cations, so they compare only between sites with like neighbours, and to about 0.03 electron. A positive imbalance makes Vzz more positive, but uneven p orbitals, which aren't counted, often outweigh it.", "Where the asymmetry is near 1, Vzz's sign and axis say little.", "The remaining notes are on the crystal's structure and ground state.", "The magnetic order is undecided, since the lowest states are too close to rank with confidence.", "The electrons with a U may settle in several states, and this is the lowest that a search found in this cell."]}, "run_times": {"this_property": ["r²SCAN+U single point with electric field gradients (36 atoms, 96 k-points, spin-polarised): 4.5 min on 16 vCPUs (AMD EPYC).", "r²SCAN+U single point (36 atoms, 96 k-points, spin-polarised): 5.4 min on 16 vCPUs (AMD EPYC).", "Together these used 2.6 vCPU-hours."]}}